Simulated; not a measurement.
{"material": "amorphous SiO₂/largely crystalline HfO₂ with an oxide layer of 75% Pm and 25% Mg", "family": "dipole layers between amorphous silica and largely crystalline hafnia", "design": {"dopant": "Pm", "codopant": "Mg", "share": 25}, "added_cations_1e14_per_cm2": {"Mg": 1.81, "Pm": 5.44}, "method": "Learned potentials made this structure. NEP89 quenched the two films, and PET-MAD relaxed them, and then, with every mass set to 25 u, melted the middle of the stack at 5000 K, held it at 3200 K for 4.5 ps, cooled it to 1400 K in 9 ps and then to 100 K, and relaxed it. r²SCAN in our DFT code at 500 eV (PAW, Γ point, dipole correction) then relaxed it for up to 12 steps, towards 0.12 eV/Å. Atoms tagged 0 stayed where the potentials put them, and those tagged 2 moved as one body. The undoped stacks' and crystalline oxides' values were calculated beforehand in our DFT code, with the same PAW files. A threshold shift is the vacuum step of a blank, which is the same stack with a layer of HfO₂, less this stack's. The learned potential is poor for open 4f shells, so it melted La in place of Pm, and only the DFT relaxation tells the two apart. There Pm is trivalent, with its 4f electrons held in the core, so their levels are left out of the gap.", "check_against_measurements": "This method missed its check: for six elements, differences between mean shifts were 0.32 V off, where 0.25 was allowed and predicting no change gives 0.44. That supports a large change's direction, and not its size. The other quantities are unchecked. No measured shift was compared for Pm.", "limits": "There is no silicon channel, gate metal or fixed charge, and the layer was put at the interface by hand. The potentials have no explicit long-range electrostatics. PET-MAD's energies favour large dipoles more than r²SCAN's do, so it probably exaggerates differences between layers. The slab's free faces can set its gap. The melt's height is fixed by an assumed volume for each oxide, which the added thickness mostly repeats.", "note": "This is one small glass. Its step scatters from glass to glass by 0.6 to 1.2 V, depending on the layer, so only the mean of many is a prediction. A state's shares are as our DFT code divides it among the atoms, and another division would give other shares.", "caution": "Some of these results are doubtful; see the notes after them.", "zero_of_the_shifts": "The blank only adds HfO₂ to HfO₂, which should shift nothing, yet its vacuum step lies 0.26 ± 0.05 V from that of the stack with no layer, for an unknown cause. So the zero of these shifts is unsure by about that much, and those from the blank were mostly more negative than the measured ones.", "threshold_shift_of_all_cells_V": {"mean": -0.619, "standard_error": 0.078, "cells": 128, "mean_from_the_stack_with_no_layer": -0.355}, "r2SCAN": {"vacuum_step_hafnia_less_silica_eV": -0.937, "slab_gap_eV": 4.41, "highest_filled_state_shares": {"O": 0.94, "Si": 0.01, "Hf": 0.02, "Pm": 0.03, "Mg": 0.0}, "lowest_empty_state_shares": {"O": 0.4, "Si": 0.0, "Hf": 0.6, "Pm": 0.0, "Mg": 0.0}, "threshold_shift_V": -0.208, "largest_force_left_eV_per_angstrom": 0.114, "dopants": {"Mg": {"effective_coordination_number": 4.46, "oxygen_bond_angstrom": 2.025, "share_of_its_oxygens_on_Si": 0.75, "share_of_its_oxygens_on_Hf": 0.38}, "Pm": {"effective_coordination_number": 5.37, "oxygen_bond_angstrom": 2.376, "share_of_its_oxygens_on_Si": 0.64, "share_of_its_oxygens_on_Hf": 0.52}}, "Si_O_Si_bridges": 39, "oxygens_on_one_Si": 18, "O_O_bonds": 0}, "structure_from_the_learned_potentials": {"cell_angstrom": [10.5, 10.5, 29.0], "elements": "O O O O O O O O O Si O O Si Si O Si Si Si O O O O O O O Si O O O O O Si O O O O O O O O O O Si Si Si O Si O O O Si O O O Si Si O O Si Si Si O Si O Si Si O O Si O Si Si O Hf O O Hf Hf Hf O O Hf Hf O O O O Hf O O O O Hf Hf Hf Hf Hf O O O O Hf Hf O O O Hf O Hf O O O Hf Hf O O Hf O O Hf O Hf O O O Hf Hf O O O O O O Hf O O O O O O O O O O O O O Pm Pm O O Pm Mg O O O O Pm Pm O O Mg Pm", "tags": "0110111011010100010100100010011100100001110011011111110100010000010011112111221212211112112211111122211222221222112122222212122111112212221211111111111111111111111", "positions_angstrom": [[2.528, 2.356, 7.748], [2.815, 8.251, 11.03], [9.784, 0.103, 10.663], [9.384, 2.866, 5.475], [6.665, 9.907, 15.979], [0.902, 2.194, 10.089], [1.599, 1.995, 15.102], [5.701, 1.542, 8.133], [7.271, 2.464, 10.096], [2.545, 8.633, 9.426], [9.777, 0.232, 5.745], [1.368, 9.74, 9.402], [1.121, 2.605, 8.522], [10.486, 1.455, 11.255], [4.651, 5.591, 5.205], [5.046, 5.304, 8.359], [5.757, 1.38, 6.52], [10.254, 9.501, 9.589], [10.267, 6.33, 7.56], [6.488, 7.504, 16.79], [6.161, 8.542, 7.863], [0.676, 4.146, 8.365], [4.009, 5.213, 12.873], [8.3, 8.687, 6.193], [2.06, 7.514, 8.346], [2.782, 2.344, 6.129], [4.203, 10.487, 12.024], [6.246, 7.569, 5.42], [6.214, 5.723, 7.328], [9.194, 2.314, 11.801], [4.008, 9.131, 8.987], [0.47, 3.135, 15.004], [2.756, 3.814, 5.441], [6.211, 10.37, 6.046], [7.354, 4.096, 12.344], [10.495, 1.789, 7.68], [9.468, 9.701, 8.199], [2.093, 6.323, 6.036], [4.251, 1.66, 5.907], [4.706, 8.144, 13.04], [4.717, 1.947, 10.468], [6.114, 8.366, 10.59], [6.706, 8.83, 6.366], [8.045, 3.649, 6.061], [3.594, 8.986, 12.274], [6.487, 1.601, 12.417], [3.29, 5.213, 6.024], [8.525, 6.722, 11.974], [0.947, 1.081, 12.477], [4.857, 6.606, 9.314], [7.596, 2.649, 11.684], [5.494, 4.064, 9.248], [2.45, 6.578, 14.319], [0.515, 6.278, 11.888], [1.117, 7.121, 7.075], [6.621, 6.362, 15.656], [1.428, 1.684, 5.48], [7.371, 4.934, 5.233], [9.78, 4.975, 8.327], [4.892, 1.484, 11.995], [6.162, 5.963, 5.722], [6.855, 2.518, 6.085], [9.676, 9.382, 6.628], [8.59, 4.231, 7.501], [10.389, 1.69, 6.049], [5.36, 8.217, 9.208], [3.717, 4.89, 7.554], [0.492, 8.458, 6.383], [3.781, 5.582, 14.434], [9.362, 5.429, 9.827], [5.804, 2.489, 9.418], [9.74, 6.593, 10.933], [3.502, 9.104, 23.795], [2.583, 0.975, 13.723], [3.442, 5.462, 20.19], [3.269, 4.475, 15.5], [1.754, 2.703, 23.365], [1.754, 7.952, 23.362], [1.918, 6.711, 19.63], [7.005, 6.663, 23.731], [8.325, 0.321, 17.855], [3.503, 5.288, 22.264], [5.254, 7.951, 23.363], [3.873, 2.278, 12.952], [3.866, 2.459, 19.033], [8.613, 5.467, 18.165], [1.278, 8.56, 19.02], [0.007, 0.039, 22.264], [5.101, 10.165, 18.185], [0.784, 4.283, 13.885], [0.001, 3.854, 23.788], [5.252, 9.419, 21.975], [1.871, 1.653, 19.659], [5.289, 1.221, 19.655], [5.211, 6.385, 19.596], [0.324, 8.218, 17.08], [7.002, 4.049, 18.057], [7.07, 0.088, 20.111], [0.004, 6.664, 23.731], [3.505, 1.414, 23.737], [1.754, 4.168, 21.973], [7.074, 9.211, 17.895], [3.036, 9.501, 18.388], [8.756, 9.422, 21.971], [1.756, 1.441, 21.783], [8.757, 6.693, 21.777], [8.754, 2.701, 23.358], [0.004, 9.106, 23.789], [8.631, 1.385, 19.541], [7.001, 3.852, 23.784], [5.25, 1.44, 21.777], [7.005, 1.412, 23.728], [10.403, 4.46, 18.264], [8.51, 6.799, 19.632], [5.254, 6.69, 21.779], [0.012, 0.725, 20.04], [5.252, 2.702, 23.358], [8.753, 4.171, 21.97], [8.759, 1.443, 21.775], [0.003, 5.287, 22.263], [1.756, 6.69, 21.779], [7.004, 0.036, 22.262], [10.469, 5.818, 20.046], [3.504, 3.855, 23.79], [9.006, 2.926, 18.209], [7.003, 5.288, 22.262], [3.504, 0.037, 22.268], [10.451, 9.484, 15.624], [3.918, 0.587, 15.178], [7.352, 6.824, 14.269], [1.237, 6.149, 17.787], [9.055, 8.198, 18.183], [1.756, 9.416, 21.971], [8.755, 7.954, 23.359], [6.815, 2.594, 19.538], [3.503, 6.663, 23.734], [0.004, 1.413, 23.734], [5.251, 4.169, 21.968], [2.512, 8.651, 16.652], [7.004, 9.104, 23.788], [7.29, 4.92, 15.978], [6.737, 7.844, 19.442], [9.422, 2.734, 14.792], [7.035, 5.393, 20.152], [2.455, 9.382, 13.411], [3.749, 7.726, 19.146], [5.044, 6.322, 15.124], [7.798, 1.331, 15.84], [0.372, 8.3, 13.829], [10.487, 6.861, 15.538], [3.433, 0.17, 20.198], [3.763, 2.484, 16.684], [1.545, 5.612, 15.846], [5.349, 5.11, 18.108], [1.14, 3.411, 19.312], [0.564, 3.969, 16.416], [2.147, 0.764, 17.906], [4.613, 8.902, 15.387], [8.868, 5.047, 13.903], [6.182, 2.555, 16.886], [10.021, 8.016, 10.177], [1.96, 5.326, 12.69], [6.124, 6.537, 12.03]]}, "structure_after_r2SCAN": {"cell_angstrom": [10.5, 10.5, 29.0], "elements": "O O O O O O O O O Si O O Si Si O Si Si Si O O O O O O O Si O O O O O Si O O O O O O O O O O Si Si Si O Si O O O Si O O O Si Si O O Si Si Si O Si O Si Si O O Si O Si Si O Hf O O Hf Hf Hf O O Hf Hf O O O O Hf O O O O Hf Hf Hf Hf Hf O O O O Hf Hf O O O Hf O Hf O O O Hf Hf O O Hf O O Hf O Hf O O O Hf Hf O O O O O O Hf O O O O O O O O O O O O O Pm Pm O O Pm Mg O O O O Pm Pm O O Mg Pm", "tags": "0110111011010100010100100010011100100001110011011111110100010000010011112111221212211112112211111122211222221222112122222212122111112212221211111111111111111111111", "positions_angstrom": [[2.528, 2.356, 7.748], [2.843, 8.17, 10.984], [9.719, 0.129, 10.599], [9.384, 2.866, 5.475], [6.53, 9.774, 15.823], [0.891, 2.215, 10.083], [1.405, 1.795, 14.967], [5.701, 1.542, 8.133], [7.26, 2.454, 10.09], [2.55, 8.62, 9.425], [9.777, 0.232, 5.745], [1.344, 9.701, 9.443], [1.121, 2.605, 8.522], [10.44, 1.45, 11.21], [4.651, 5.591, 5.205], [5.046, 5.304, 8.359], [5.757, 1.38, 6.52], [10.219, 9.477, 9.606], [10.267, 6.33, 7.56], [6.224, 7.357, 16.618], [6.161, 8.542, 7.863], [0.676, 4.146, 8.365], [3.932, 5.074, 12.751], [8.3, 8.687, 6.193], [2.06, 7.514, 8.346], [2.782, 2.344, 6.129], [4.246, 10.386, 12.004], [6.246, 7.569, 5.42], [6.214, 5.723, 7.328], [9.176, 2.327, 11.765], [4.019, 9.124, 8.996], [0.214, 2.873, 14.799], [2.756, 3.814, 5.441], [6.211, 10.37, 6.046], [7.305, 4.11, 12.299], [10.495, 1.789, 7.68], [9.468, 9.701, 8.199], [2.093, 6.323, 6.036], [4.251, 1.66, 5.907], [4.704, 7.995, 12.992], [4.709, 1.921, 10.48], [6.158, 8.293, 10.587], [6.706, 8.83, 6.366], [8.045, 3.649, 6.061], [3.627, 8.878, 12.223], [6.477, 1.589, 12.416], [3.29, 5.213, 6.024], [8.64, 6.615, 12.114], [0.93, 1.028, 12.382], [4.846, 6.596, 9.308], [7.578, 2.65, 11.679], [5.472, 4.048, 9.238], [2.206, 6.304, 14.134], [0.635, 6.22, 11.678], [1.117, 7.121, 7.075], [6.292, 6.154, 15.544], [1.428, 1.684, 5.48], [7.371, 4.934, 5.233], [9.78, 4.975, 8.327], [4.885, 1.418, 11.998], [6.162, 5.963, 5.722], [6.855, 2.518, 6.085], [9.676, 9.382, 6.628], [8.59, 4.231, 7.501], [10.389, 1.69, 6.049], [5.373, 8.199, 9.22], [3.717, 4.89, 7.554], [0.492, 8.458, 6.383], [3.586, 5.381, 14.295], [9.295, 5.431, 9.803], [5.791, 2.475, 9.43], [9.744, 6.544, 10.935], [3.183, 8.819, 23.568], [2.51, 0.812, 13.636], [3.128, 5.204, 19.952], [3.058, 4.224, 15.309], [1.434, 2.418, 23.138], [1.434, 7.667, 23.135], [1.625, 6.481, 19.425], [6.686, 6.378, 23.504], [8.158, 0.074, 17.689], [3.183, 5.003, 22.037], [4.934, 7.666, 23.136], [3.822, 2.152, 12.954], [3.539, 2.194, 18.815], [8.316, 5.206, 17.97], [0.994, 8.297, 18.682], [-0.312, -0.246, 22.037], [4.825, 9.903, 17.948], [0.525, 4.041, 13.691], [-0.318, 3.569, 23.561], [4.933, 9.134, 21.748], [1.542, 1.32, 19.425], [4.963, 0.962, 19.424], [4.889, 6.19, 19.389], [-0.024, 7.871, 16.869], [6.667, 3.834, 17.943], [6.775, -0.175, 19.853], [-0.315, 6.38, 23.504], [3.185, 1.129, 23.51], [1.435, 3.883, 21.746], [6.834, 9.031, 17.735], [2.779, 9.235, 18.074], [8.436, 9.138, 21.744], [1.436, 1.156, 21.556], [8.437, 6.408, 21.55], [8.434, 2.416, 23.131], [-0.315, 8.821, 23.562], [8.34, 1.157, 19.346], [6.681, 3.567, 23.557], [4.931, 1.155, 21.55], [6.685, 1.128, 23.501], [10.098, 4.186, 18.059], [8.199, 6.534, 19.422], [4.934, 6.406, 21.552], [-0.307, 0.398, 19.848], [4.932, 2.417, 23.131], [8.433, 3.886, 21.743], [8.44, 1.158, 21.548], [-0.316, 5.002, 22.036], [1.437, 6.405, 21.552], [6.684, -0.249, 22.035], [10.165, 5.547, 19.828], [3.184, 3.57, 23.563], [8.641, 2.67, 17.94], [6.683, 5.003, 22.036], [3.184, -0.248, 22.041], [10.366, 9.12, 15.419], [3.754, 0.427, 15.158], [7.024, 6.584, 14.15], [0.955, 5.86, 17.589], [8.754, 7.914, 17.953], [1.437, 9.131, 21.744], [8.435, 7.67, 23.132], [6.507, 2.341, 19.389], [3.184, 6.378, 23.508], [-0.316, 1.128, 23.507], [4.932, 3.884, 21.741], [2.513, 8.323, 16.367], [6.685, 8.819, 23.561], [6.992, 4.72, 15.837], [6.46, 7.599, 19.253], [9.149, 2.499, 14.634], [6.712, 5.122, 19.924], [2.449, 9.231, 13.327], [3.425, 7.535, 19.058], [4.704, 6.202, 15.113], [7.577, 1.238, 15.841], [0.529, 7.899, 13.683], [10.204, 6.48, 15.296], [3.133, -0.1, 19.968], [3.491, 2.268, 16.517], [1.324, 5.305, 15.667], [5.051, 4.953, 17.876], [0.728, 3.057, 19.124], [0.273, 3.716, 16.218], [1.842, 0.488, 17.66], [4.537, 8.766, 15.26], [8.682, 4.946, 14.024], [5.843, 2.339, 16.762], [9.917, 8.018, 10.225], [1.829, 4.988, 12.5], [6.164, 6.463, 12.0]]}, "notes_on_the_results": {"known_limit": "Where our DFT code holds a lanthanide's 4f shell in the core, it uses pslibrary's PAW files with an added f projector. That projector was set by agreement with VASP, so a repeat in VASP isn't wholly independent. "}, "run_times": ["melt and quench of 2 cells with the learned potential PET-MAD, 64 runs (163 atoms): 2,687 to 6,973 s each on 4 vCPUs (AMD EPYC, Intel Xeon).", "r²SCAN relaxation in our DFT code, 128 runs (163 atoms): 160 to 1,145 s each on 16 vCPUs (AMD EPYC, Intel Xeon).", "HSE06 single point in our DFT code, 4 runs (163 atoms): 549 to 961 s each on 16 vCPUs (AMD EPYC, Intel Xeon)."]}